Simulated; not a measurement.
{"formula": "MgGa2Te4", "space_group": "I-4", "property": "piezoelectric response", "method": {"name": "r²SCAN+rVV10, from the Berry phases and stresses of strained cells, the Born charges and the vibrations at Γ, at 0 K, with the response to a field in r²SCAN", "program": "dft", "known_error": "In our tests of r²SCAN on three crystals like wurtzite, d₃₃ was 2 to 20% from the measured one, and a soft crystal's coefficients, or those whose electrons' and atoms' parts largely cancel, can be much further off."}, "notes": ["The coefficients are the independent ones of one domain, in Voigt's notation, with x along a and y in the plane of a and b. e is for a held strain, and d for a free crystal. Both change sign in the inverted crystal.", "The values leave out spin–orbit coupling.", "The remaining notes are on the crystal's structure and ground state.", "The gap in r²SCAN+rVV10 is typically 20 to 30% too narrow, by our tests.", "With spin–orbit coupling a gap in r²SCAN+rVV10 is usually too narrow, so it needn't be nearer the real one than the gap without."], "caution": "Some of these results are doubtful; see the notes after them.", "values": {"largest_longitudinal_e_C_per_m2": 0.1, "largest_longitudinal_d_pC_per_N": 2.1, "largest_shear_d_pC_per_N": 5.2, "size_of_hydrostatic_d_pC_per_N": 0.0, "largest_longitudinal_g_mV_m_per_N": 22.9, "largest_thickness_coupling_k2_percent": 0.2, "largest_shear_thickness_coupling_k2_percent": 0.4, "largest_clamped_film_e31f_C_per_m2": 0.11, "largest_harvesting_figure_GPa": 0.12, "e_C_per_m2": {"e14": 0.07, "e15": 0.02, "e31": 0.01, "e36": 0.11}, "d_pC_per_N": {"d14": 2.8, "d15": 0.6, "d31": 0.2, "d36": 5.2}, "elastic_constants_GPa": {"C11": 46.2, "C12": 19.6, "C13": 27.8, "C33": 47.7, "C44": 26.2, "C66": 20.7, "C16": 0.7}}, "structure": {"cell": {"a": 6.17, "c": 11.737}, "sites": [["Mg", "2a", 0, 0, 0], ["Ga", "2b", 0, 0, 0.5], ["Ga", "2c", 0, 0.5, 0.25], ["Te", "8g", 0.2274, 0.2487, 0.6369]], "relaxed_in": "r²SCAN+rVV10", "starting_structure": "a calculated one, made by putting other elements into a structure from the Materials Project or the Crystallography Open Database and relaxing it with the learned potential PET-OMat"}, "ground_state": {"method": "r²SCAN+rVV10", "program": "dft", "energy_above_hull_meV_per_atom": 0, "magnetic_order": "none"}, "notes_on_the_results": {"notes": ["The longitudinal e is largest in size along (x, y, z) = (0.62, 0.53, 0.58), at +0.10 C/m². Of that, −0.49 comes from the electrons with the atoms held, and +0.59 from the atoms' shifts.", "A plate's most nearly longitudinal thickness vibration has a coupling k² of up to 0.2%, with the plate's normal along (x, y, z) = (0.64, 0.54, 0.54). Along it, the static permittivity with the cell held is 10.2, and the stiffness against stretching is 64 GPa. A shear thickness vibration's k² is up to 0.4%, with the normal along (x, y, z) = (0.06, 0.73, 0.68). Its motion is along (x, y, z) = (1.00, −0.07, −0.01), with an e of 0.09 C/m² in size and a stiffness at zero field of 23.2 GPa. The static permittivity along that normal is 10.3.", "In a film that its substrate holds in the plane, the transverse coefficient e₃₁,f, which is the charge on its faces for a stretch in the plane, is up to 0.11 C/m² in size, with the film's normal along c. With that normal, e₃₁,f is −0.11 C/m² for a stretch along (x, y, z) = (−0.68, 0.74, 0.00), against +0.11 for one across that. Of the −0.11, +0.46 comes from the electrons with the atoms held, and −0.57 from the atoms' shifts, to which the vibration at 178 cm⁻¹ (62% Ga and 38% Te, by kinetic energy) gives −0.40. The harvesting figure e₃₁,f²/ε is up to 0.12 GPa, with the normal along c, where the film's relative permittivity is 10.7.", "In size, the largest longitudinal d is 2.1 pC/N, along (x, y, z) = (0.62, 0.53, 0.58). The largest voltage coefficient g of a plate with electrodes on its faces, which is d over the free crystal's permittivity, both along its normal, is 22.9 mV m/N, along (x, y, z) = (0.62, 0.54, 0.57). The largest shear coefficient of any cut is 5.2 pC/N in size, with the field along c, and the shear in the plane normal to the field. The crystal isn't polar, so an equal pressure on all sides gives no polarisation.", "The electrons' and the atoms' parts largely cancel, so e and the figures that follow from it are rough."]}, "run_times": {"this_property": ["r²SCAN+rVV10 finite-difference Γ-point phonons with their ground state (7 atoms, 75 k-points): 3.0 min on 4 vCPUs (Intel Xeon Platinum 8488C).", "r²SCAN DFPT permittivity and Born charges with their ground state (7 atoms, 75 k-points, further k-points of its own for the field's response): 35 s on 4 vCPUs (AMD EPYC 9R45).", "r²SCAN+rVV10 single point with Berry-phase polarisation, 5 runs (7 atoms, 4×4×4 k-mesh): 67 s to 2.0 min each on 4 vCPUs, summing to 7.4 min.", "Together these used 44 vCPU-minutes."]}}